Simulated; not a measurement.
{"formula": "K2NaUBr6", "space_group": "P2_1/c", "property": "orbital make-up of the electronic states", "method": {"name": "r²SCAN+U (U = 1 eV on uranium), with Löwdin's projections of the states", "program": "dft", "known_error": "We haven't tested it with a U on an f shell, and without a U another choice of orbitals often changes a share by 10 to 60% of itself, and typically moves a centre by 0.1 eV, or by 0.3 for an early metal's d and 0.7 for a metal's p."}, "notes": ["The DFT code projects the states on free atoms' orbitals, made orthogonal by Löwdin's method, and our own script averages over energy, so counts and shares are approximate.", "A shell's centre is the mean energy of the middle 80% of its filled states, over all its element's atoms, and its marks are the means around their 10% and 90% points. Its count includes its share of the bonds, so a formally empty shell has one too.", "Energies are from the valence-band top, and states are counted down to −12 eV, or −17 for K 3p, U 6d and Br 4p. A shell may have gaps between its marks, so its centre is a mean and needn't be a level. Weight in a distant band can pull a mark far out, and the centre too.", "The U lowers the filled states of the shell that it acts on and raises the empty ones, so these figures depend on its size.", "In reality the 5f states of U are much changed by spin–orbit coupling and by correlation, which are left out, so their figures are only a rough guide.", "The shares of the highest filled and the lowest empty state are means over any states that are degenerate with them. Those within 0.3 eV can differ, since a flatter band nearby can outweigh that state.", "The rest of the states lies in shells that aren't named, such as most elements' outer s, or in no orbital, as between the atoms. Most metals' empty p shells aren't projected on, so their neighbours' counts and shares take in part of that weight.", "The d shell of U is wide enough to take in part of the neighbours' states, so its weight in the filled states can be too high.", "These states are calculated without spin–orbit coupling, which would split Br 4p.", "The remaining notes are on the crystal's structure and ground state.", "The ground state's moments on uranium are the spins alone, without the orbital moments that spin–orbit coupling brings. The real moments on uranium, and their order, may be quite different, or they may vanish.", "In our tests on UO₂, CeO₂ and CeF₃, the gap in r²SCAN+U was about 1 to 3 eV too narrow (against the measured gaps in Chen and Kaltsoyannis, J. Phys. Chem. C 126, 11426, 2022; Lukens et al., Chemical Science, 2023; and Itoh et al., Journal of Luminescence, 2009).", "With spin–orbit coupling a gap in r²SCAN+U is usually too narrow, so it needn't be nearer the real one than the gap without.", "r²SCAN+U can choose the wrong magnetic order, or give one to a crystal that really has none."], "caution": "The crystal's structure or ground state is in some doubt; see the notes after the results.", "structure": {"cell": {"a": 7.638, "b": 8.176, "c": 13.329, "beta": 123.71}, "sites": [["K", "4e", 0.214, 0.084, 0.7457], ["Na", "2a", 0, 0, 0], ["U", "2d", 0.5, 0, 0.5], ["Br", "4e", 0.132, 0.1915, 0.4422], ["Br", "4e", 0.2543, 0.6984, 0.439], ["Br", "4e", 0.3701, 0.0372, 0.2499]], "relaxed_in": "r²SCAN+U (U = 1 eV on uranium)", "starting_structure": "a calculated one from the Alexandria database"}, "values": {"filled_shells": {"K 3p": {"electrons_per_atom": 6.0, "centre_eV": -14.16, "lower_mark_eV": -14.2, "upper_mark_eV": -14.1}, "U 6d": {"electrons_per_atom": 1.7, "centre_eV": null, "lower_mark_eV": null, "upper_mark_eV": -3.3}, "U 5f": {"electrons_per_atom": 3.2, "centre_eV": -0.09, "lower_mark_eV": -1.8, "upper_mark_eV": 0.0}, "Br 4p": {"electrons_per_atom": 5.5, "centre_eV": -3.29, "lower_mark_eV": -4.2, "upper_mark_eV": -2.7}}, "shares_within_0.3_eV_of_the_valence_band_top_percent": {"U 5f": 95, "Br 4p": 4}, "shares_within_0.3_eV_of_the_conduction_band_bottom_percent": {"U 5f": 56, "U 6d": 31, "Br 4p": 6, "the rest": 7}, "shares_of_the_highest_filled_state_percent": {"U 5f": 94, "Br 4p": 6}, "shares_of_the_lowest_empty_state_percent": {"U 5f": 91, "Br 4p": 3, "the rest": 6}, "other_spins_edge_below_the_valence_band_top_eV": 2.54, "other_spins_edge_above_the_conduction_band_bottom_eV": 0.22, "top_and_bottom_have_opposite_spins": false}, "ground_state": {"method": "r²SCAN+U", "program": "dft", "energy_above_hull_meV_per_atom": 21, "magnetic_order": "ferromagnetic", "kind_of_order_is_decided_in_this_method": false}, "notes_on_the_results": {"notes": ["Part of U 6d lies far down, among the s bands, which pull its lower mark down to −15.5 eV, and can pull its centre too, which comes out at −5.41 eV, so neither is given as a value.", "The highest energy at which K 3p holds most of the states is −14.06 eV, and the next band begins 9.30 eV above that.", "The remaining notes are on the crystal's structure and ground state.", "The magnetic order is undecided, since the lowest states are too close to rank with confidence. The spins lie 7.6 Å or more apart and hardly couple, so they would be paramagnetic at all but the lowest temperatures.", "The electrons with a U may settle in several states, and this is the lowest that a search found in this cell."]}, "run_times": {"this_property": ["r²SCAN+U single point with density of states (20 atoms, 36 k-points, 280-point k-mesh for the density of states, spin-polarised): 2.8 min on 16 vCPUs (Intel Xeon)."]}}